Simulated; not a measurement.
{"formula": "GeTe2", "space_group": "I-42d", "property": "phonon spectrum", "method": {"name": "harmonic phonons by finite displacements in r²SCAN+rVV10", "program": "The DFT code for the forces and phonopy 4.13 for the interpolation, with our own scripts for the force constants and sums", "known_error": "In our tests of r²SCAN on insulators without moments, the highest optical frequency at Γ, without any longitudinal shift, was typically 1.3% from the measured one (91 crystals) and the entropy at 298 K 1.2% (62), with nine in ten within about 6 and 4%, but one soft polar mode was 30% too low."}, "notes": ["The force constants are from frozen waves at 4 distinct wavevectors, on a superlattice that is at least 12 Å across.", "The LO–TO splitting is from Born charges and ε∞ found by perturbation theory with r²SCAN.", "The optical frequencies at Γ are without the shift of the longitudinal modes.", "The sums over the modes are given whether or not the crystal survives to each temperature, and leave out anharmonicity and thermal expansion.", "An instability between the calculated wavevectors could be missed, as could a weak one to a uniform strain.", "The Debye temperature is that of a Debye spectrum with the same mean frequency, and can lie far from the usual one, which rests on the sound waves.", "The dispersion's lines are in the reciprocal axes of the conventional cell, and run from Γ up to the wave that doubles the primitive cell. A point with * is interpolated, which is least sure for the lowest branches, and can make a real mode imaginary. At ζ = 0 the longitudinal modes have their shift for that direction.", "Wavevectors q are in the reciprocal axes of the conventional cell.", "The values leave out spin–orbit coupling.", "The remaining notes are on the crystal's structure and ground state.", "With spin–orbit coupling a gap in r²SCAN+rVV10 is usually too narrow, so it needn't be nearer the real one than the gap without."], "caution": "The crystal's structure or ground state is in some doubt; see the notes after the results.", "structure": {"cell": {"a": 6.147, "c": 10.747}, "sites": [["Ge", "4a", 0, 0, 0], ["Te", "8d", 0.2611, 0.25, 0.125]], "relaxed_in": "r²SCAN+rVV10", "starting_structure": "a calculated one from the Alexandria database"}, "values": {"has_imaginary_modes": false, "highest_frequency_cm-1": 257, "optical_frequencies_at_gamma_cm-1": [36, 36, 66, 73, 73, 79, 109, 125, 141, 200, 216, 216, 217, 238, 238], "highest_longitudinal_frequency_at_gamma_cm-1": 242, "frequencies_at_zone_boundary_cm-1": {"q = (1/2, 0, 1/2)": [25, 35, 37, 44, 48, 57, 64, 73, 75, 96, 131, 138, 200, 211, 215, 231, 236, 248], "q = (0, 0, 1)": [34, 34, 45, 45, 58, 58, 64, 64, 76, 76, 137, 137, 211, 211, 211, 211, 257, 257], "q = (1/2, 1/2, 0)": [35, 35, 37, 37, 48, 48, 67, 67, 96, 96, 135, 135, 205, 205, 231, 231, 240, 240]}, "dispersion_cm-1": {"(ζ, 0, 0)": {"ζ = 0": [0, 0, 0, 36, 41, 66, 73, 74, 79, 109, 125, 141, 200, 216, 217, 224, 238, 242], "ζ = 1/4*": [24, 27, 27, 37, 41, 57, 67, 72, 82, 104, 127, 140, 199, 214, 216, 227, 237, 243], "ζ = 1/2*": [34, 38, 40, 43, 45, 48, 65, 69, 79, 95, 132, 138, 201, 211, 215, 231, 237, 248], "ζ = 3/4*": [33, 39, 41, 49, 51, 53, 62, 67, 76, 84, 136, 137, 206, 211, 213, 220, 250, 254], "ζ = 1": [34, 34, 45, 45, 58, 58, 64, 64, 76, 76, 137, 137, 211, 211, 211, 211, 257, 257]}, "(ζ, ζ, 0)": {"ζ = 0": [0, 0, 0, 36, 41, 66, 73, 74, 79, 109, 125, 141, 200, 216, 217, 224, 238, 242], "ζ = 1/8*": [14, 19, 24, 35, 42, 63, 65, 72, 83, 106, 126, 140, 199, 214, 218, 225, 239, 241], "ζ = 1/4*": [27, 32, 38, 41, 46, 54, 55, 73, 85, 102, 129, 140, 200, 210, 221, 228, 240, 240], "ζ = 3/8*": [28, 39, 40, 43, 44, 50, 57, 72, 89, 99, 133, 138, 202, 207, 226, 232, 238, 241], "ζ = 1/2": [35, 35, 37, 37, 48, 48, 67, 67, 96, 96, 135, 135, 205, 205, 231, 231, 240, 240]}, "(0, 0, ζ)": {"ζ = 0": [0, 0, 0, 36, 36, 66, 73, 73, 84, 109, 125, 141, 210, 216, 216, 217, 238, 238], "ζ = 1/4*": [13, 13, 21, 36, 36, 65, 72, 72, 82, 106, 126, 141, 209, 215, 215, 216, 242, 242], "ζ = 1/2*": [26, 26, 36, 36, 40, 63, 68, 68, 77, 99, 130, 140, 209, 213, 213, 215, 249, 249], "ζ = 3/4*": [34, 34, 39, 39, 57, 62, 62, 63, 72, 89, 134, 139, 210, 212, 212, 213, 255, 255], "ζ = 1": [34, 34, 45, 45, 58, 58, 64, 64, 76, 76, 137, 137, 211, 211, 211, 211, 257, 257]}}, "density_of_states": {"bin_width_cm-1": 20, "percent_of_modes": [1, 15, 19, 12, 8, 1, 11, 1, 0, 1, 15, 10, 8]}, "mean_frequency_cm-1": 121, "mean_frequency_by_element_cm-1": {"Ge": 178, "Te": 92}, "debye_temperature_of_the_mean_frequency_K": 231, "widest_gap_cm-1": 58, "branch_groups": [{"branches": 10, "range_cm-1": [0, 109], "kinetic_energy_percent": {"Te": 83, "Ge": 17}}, {"branches": 2, "range_cm-1": [125, 141], "kinetic_energy_percent": {"Te": 100}}, {"branches": 6, "range_cm-1": [199, 257], "kinetic_energy_percent": {"Ge": 72, "Te": 28}}], "zero_point_energy_meV_per_atom": 22.4, "vibrational_free_energy_meV_per_atom": {"50 K": 20, "100 K": 12, "200 K": -18, "298 K": -60, "600 K": -231, "1000 K": -519}, "vibrational_entropy_J_per_K_mol_atoms": {"50 K": 10.4, "100 K": 21.3, "200 K": 36.0, "298 K": 45.3, "600 K": 62.4, "1000 K": 75.1}, "isochoric_heat_capacity_J_per_K_mol_atoms": {"50 K": 12.6, "100 K": 18.8, "200 K": 22.9, "298 K": 24.0, "600 K": 24.7, "1000 K": 24.9}, "isochoric_specific_heat_at_298_K_J_per_g_K": 0.219, "mean_on_site_force_constant_N_per_m": {"Ge": 161, "Te": 93}}, "ground_state": {"method": "r²SCAN+rVV10", "program": "dft", "energy_above_hull_meV_per_atom": 25, "magnetic_order": "none"}, "notes_on_the_results": {"notes": ["The zone's boundary is listed only where a wave doubles the cell. The softest mode there has 78% of its kinetic energy on Te and 22% on Ge. Te moves furthest.", "The remaining notes are on the crystal's structure and ground state.", "In r²SCAN+rVV10, a gap as narrow as this crystal's is often half the real one, or less."]}, "run_times": {"this_property": ["r²SCAN+rVV10 single point (6 atoms, 256 k-points): 18 s on 4 vCPUs (AMD EPYC).", "r²SCAN+rVV10 single point, 23 runs: from 11 s (6 atoms, 256 k-points) to 31 s (12 atoms, 128 k-points) on 16 vCPUs (AMD EPYC), summing to 8.8 min.", "r²SCAN DFPT permittivity and Born charges with their ground state (6 atoms, 5×5×5 k-mesh, further k-points of its own for the field's response): 25 s on 16 vCPUs (AMD EPYC).", "phonopy, phonon spectrum and thermal properties from given force constants (6 atoms): 2 s on 4 vCPUs (Intel Xeon).", "phonopy, phonon density of states from given force constants (6 atoms): 2 s on 4 vCPUs (Intel Xeon).", "phonopy, phonon dispersion from given force constants (6 atoms): 2 s on 4 vCPUs (Intel Xeon).", "Together these used 2.5 vCPU-hours."]}}